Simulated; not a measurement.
{"formula": "BaAg2SnTeS3", "space_group": "P1", "property": "second-order optical susceptibility", "method": {"name": "r²SCAN perturbation theory to third order, for the electrons at low frequency with the ions held, on the structure from r²SCAN+rVV10", "program": "The DFT code, with our own scripts for the figures over directions", "known_error": "In our tests on CdTe, ZnGeP₂, GaAs and ZnO, whose gaps in r²SCAN are under 1.5 eV, the largest entries were 1.2, 1.2, 1.35 and 3.2 times those measured with infrared light (ZnO's by Zu et al., arXiv:2304.14532), and a smaller entry was far rougher."}, "notes": ["The response has local fields but no excitons, and keeps r²SCAN's own gap, which is about 0.8 eV on its k-mesh, though a mesh can miss the band edges.", "d is half of χ⁽²⁾, in Voigt's notation with x along a and y in the plane of a and b. Symmetry, and Kleinman's at low frequency, gives the entries that aren't listed, and all change sign in the inverted crystal.", "A powder's d is Kurtz and Perry's root mean square over orientations, which ignores phase matching. The largest d is a size, without its sign.", "Where a cation has a lone pair, as Pb, Bi and Sn can, r²SCAN can greatly overstate the polar distortion, as it did in PbTiO₃ and Sn₂P₂S₆.", "The values leave out spin–orbit coupling.", "The remaining notes are on the crystal's structure and ground state.", "r²SCAN+rVV10 puts Cu's and Ag's filled d levels too high, so such a compound's gap is typically 0.6 to 1.1 eV too narrow, and can close."], "values": {"powder_d_pm_per_V": 21.7, "largest_d_with_pump_and_harmonic_polarised_alike_pm_per_V": 42.4, "light_polarised_for_that_d": "at θ = 75° from z and φ = −71° from x", "d_pm_per_V": {"d22": -26.7, "d32": 18.6, "d23": 16.7, "d12": 13.5, "d13": 7.41, "d31": -6.95, "d33": -6.67, "d14": -5.13, "d16": -1.04, "d11": 0.27}, "refractive_indices_for_light_polarised": {"at θ = 80° from z and φ = −149° from x": 2.47, "at θ = 62° from z and φ = 116° from x": 2.636, "at θ = 30° from z and φ = −42° from x": 2.758}, "miller_ratio_pm_per_V": 0.107}, "structure": {"cell": {"a": 6.389, "b": 6.461, "c": 6.669, "alpha": 112.55, "beta": 114.4, "gamma": 99.25}, "sites": [["Ag", "1a", 0, 0, 0], ["Ag", "1a", 0.3959, 0.3337, 0.018], ["Ba", "1a", 0.2113, 0.6538, 0.5408], ["Sn", "1a", 0.661, 0.1116, 0.4729], ["Te", "1a", 0.0372, 0.5102, 0.9189], ["S", "1a", 0.2908, 0.143, 0.4709], ["S", "1a", 0.6545, 0.1035, 0.1055], ["S", "1a", 0.7195, 0.7677, 0.5132]], "relaxed_in": "r²SCAN+rVV10", "starting_structure": "a calculated one from the Open Quantum Materials Database"}, "ground_state": {"method": "r²SCAN+rVV10", "program": "dft", "energy_above_hull_meV_per_atom": 56, "magnetic_order": "none"}, "notes_on_the_results": {"notes": ["Miller's ratio is the powder's d over the cube of the mean linear susceptibility. The run bounds its own numerical error at 0.03 pm/V in an entry of d."]}, "run_times": {"this_property": ["r²SCAN DFPT Raman tensors and χ⁽²⁾ with their ground state (8 atoms, 4×4×4 k-mesh, 448-point k-mesh for the density and further k-points of its own for the field's response): 7.8 min on 16 vCPUs (AMD EPYC)."]}}